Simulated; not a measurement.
{"reaction": "InI3 + H2S → InI2(SH) + HI", "what": "Exchange of I in indium triiodide with H2S, in the gas", "ligands": {"SH": "sulfanyl"}, "about": "Each species is calculated as one uncharged molecule in vacuum, in its lowest form found, whatever its form in a real solid, liquid or vapour. Molecules are chosen to fill series, and some have never been made.", "series": ["Exchange of I in MI3 with H2S, in the gas", "Exchange of X in InX3 with H2S, in the gas", "Exchange of I in InI3 with a co-reactant, in the gas"], "method": {"program": "The DFT code, in Gaussian basis sets, with all electrons and scalar relativity (X2C).", "structures": "Shapes, conformers and spins were searched with the learned potential OrbMol-v2. The lowest few of each spin were then relaxed in PBE0-D3(BJ), which also gave the harmonic vibrations. That used x2c-TZVPPall on C and H, and the energies' basis on other atoms.", "energies": "Single points on those structures, each with a search for lower electronic states, in x2c-TZVPPall (quadruple zeta from K on) with added diffuse functions, and with no counterpoise correction. Open shells are unrestricted, and so is a singlet where that lowers it. Each species has the spin that is lowest in ωB97M-V, which is the main method. ωB97M(2) is a double hybrid.", "CCSD(T)": "On restricted Hartree–Fock orbitals, in x2c-TZVPPall, plus MP2's change on going to x2c-QZVPPall with added diffuse functions. Hf to Hg instead have cc-pwCVTZ-PP and cc-pwCVQZ-PP, with core potentials. The valence is correlated, with any shells just under it, and the rest is frozen. It isn't extrapolated to a complete basis.", "thermal_terms": "An ideal gas at 1 bar, of rigid rotors with PBE0-D3(BJ)'s unscaled harmonic vibrations. The entropy of modes under about 100 cm⁻¹ is damped by Grimme's formula. Only one conformer counts, so entropies and free energies of floppy molecules are rough. All the methods share these terms, and the spin–orbit shift.", "charges_and_bond_orders": "Intrinsic charges and spin populations come from the DFT code's own form of intrinsic atomic orbitals, and bond orders are Wiberg–Mayer indices in similar orbitals.", "spin_orbit_coupling": "Its shift is that of self-consistent two-component PBE0, in a triple-zeta basis with spin–orbit core potentials on heavy atoms. A light degenerate radical has its first-order lowering instead, and a free F, Cl or Br atom has its hydride's shift plus that lowering (an atom's from the DFT code's built-in PBE atom)."}, "check_against_measurements": "This reaction counts as unchecked, as the check had too few cases like it. On 30 measured exchange enthalpies (nearly all the mean, per ligand, of replacing all of a centre's halides, methyls or hydrides with HF or water), ωB97M-V is off by a mean of 5 kJ/mol (11%), and passes the marks that were set beforehand.", "check_of_the_search": "Of 139 random reactions that were searched again, with 2.5 times the effort and other random starts, 0 of 263 species and 2 of 32 saddles came out over 4 kJ/mol lower. The largest fall in a barrier was 41 kJ/mol (13%). The reaction enthalpies moved by a mean of 0.1 kJ/mol (0.04%). That leaves out 1 whose repeat hadn't ended.", "products_less_reactants": {"enthalpy_at_298_K_kJ_per_mol": {"ωB97M-V": 50.1, "PBE0-D3(BJ)": 51.1, "r²SCAN-D4": 49.7, "ωB97M(2)": 53.6, "CCSD(T)": 51.6}, "agreement": "The 5 values agree on its sign. They span 4 kJ/mol, or 8% of ωB97M-V's.", "its_parts_kJ_per_mol": {"ωB97M-V electronic energy": 51.6, "spin–orbit shift": 1.9, "PBE0-D3(BJ) zero-point energy": -3.0, "heating to 298 K": -0.4}, "PBE0-D3(BJ)_entropy_at_298_K_J_per_mol_K": 10, "ωB97M-V_Gibbs_energy_at_1_bar_kJ_per_mol": {"298 K": 47, "500 K": 44, "700 K": 41}, "D3(BJ)_dispersion's_part_of_PBE0's_value_kJ_per_mol": 0.4}, "barrier": {"path": "One step, in the reactant's spin, in which one molecule of the co-reactant binds to the centre, and passes a hydrogen to the leaving ligand's donor atom. No other mechanism was searched, and one may be faster. Any complex of the two reactants isn't calculated here. Where a Lewis acid meets a base such as NH3 or H2O, the barrier from their complex can be higher by 100 kJ/mol or more.", "search": "It's the lowest found in 16 tries with the learned potential OrbMol-v2, refined in PBE0-D3(BJ). It was followed downhill to both sides in PBE0-D3(BJ) too. ", "check_against_measurements": "This kind of step is unchecked, as the check had no such case. A check on 9 measured activation energies (of β-hydride elimination from alkyls of B, Al and Ga, and of the decay of SiH4, Si2H6 and GeH4) missed its marks, as only 5 gave a saddle in PBE0. With ωB97M-V added for such saddles, 9 of the same cases give one, and ωB97M-V is off by a mean of 10 kJ/mol (6.3%), and most on Si2H6, whose saddle lies under its products. Its changes between like molecules are 83% off, and too few are clear for a verdict.", "notes": ["In enthalpy the saddle lies below the separate products, so parting those takes more than this barrier."], "from_the_separate_reactants_to_the_saddle_without_tunnelling": {"enthalpy_at_298_K_kJ_per_mol": {"ωB97M-V": 35.1, "PBE0-D3(BJ)": 23.7, "r²SCAN-D4": 23.2, "ωB97M(2)": 38.0, "CCSD(T)": 35.3}, "agreement": "The 5 values agree on its sign. They span 15 kJ/mol, or 42% of ωB97M-V's.", "its_parts_kJ_per_mol": {"ωB97M-V electronic energy": 37.2, "spin–orbit shift": 2.2, "PBE0-D3(BJ) zero-point energy": -1.2, "heating to 298 K": -3.1}, "PBE0-D3(BJ)_entropy_at_298_K_J_per_mol_K": -140, "ωB97M-V_Gibbs_energy_at_1_bar_kJ_per_mol": {"298 K": 77, "500 K": 106, "700 K": 135}, "D3(BJ)_dispersion's_part_of_PBE0's_value_kJ_per_mol": -13.7}, "saddle_in_PBE0-D3(BJ)": {"imaginary_wavenumber_cm⁻¹": 67, "breaking": [{"bond": "S–H", "length_Å": 2.179, "order": 0.14}, {"bond": "In–I", "length_Å": 3.155, "order": 0.33}], "forming": [{"bond": "I–H", "length_Å": 1.681, "order": 0.81}, {"bond": "In–S", "length_Å": 2.441, "order": 0.8}], "moving_hydrogen's_intrinsic_charge_e": 0.1, "centre's_intrinsic_charge_e": 0.49, "atoms_Å": "In 0.000 0.000 0.000; I -1.580 -2.077 -0.435; I 1.947 -1.060 2.245; I 1.654 0.945 -1.844; S -0.650 1.530 1.788; H 0.896 0.210 2.574; H 0.271 2.437 1.417"}}, "rates": {"method": "Transition-state theory for this one path, with no tunnelling or recrossing, for a free precursor molecule in 100 Pa of the co-reactant. It's capped where the step or its reverse would outrun the collisions of hard spheres 5 Å across. Where the two bind by over about 90 kJ/mol, most of the precursor can be held as their complex, and reacts more slowly than this. It's the forward rate alone, in the high-pressure limit, so a small molecule at a reactor's pressure can be far slower, and a surface far faster. The rates aren't checked against measurements, and an error of 10 kJ/mol changes one 8-fold at 300 °C. The methods share their entropies, whose error can be tenfold too, and isn't in the spread.", "200 °C": {"log10_of_the_rate_per_s": {"ωB97M-V": -1.3, "PBE0-D3(BJ)": 0.0, "r²SCAN-D4": 0.0, "ωB97M(2)": -1.6, "CCSD(T)": -1.3}, "spread_across_methods_in_powers_of_ten": 1.6, "in_ωB97M-V": {"set_by": "the saddle", "ΔH_kJ_per_mol": 36, "log10_of_the_prefactor_of_exp(−ΔH/RT)_per_s": 2.7}}, "300 °C": {"log10_of_the_rate_per_s": {"ωB97M-V": -0.6, "PBE0-D3(BJ)": 0.5, "r²SCAN-D4": 0.5, "ωB97M(2)": -0.8, "CCSD(T)": -0.6}, "spread_across_methods_in_powers_of_ten": 1.4, "in_ωB97M-V": {"set_by": "the saddle", "ΔH_kJ_per_mol": 37, "log10_of_the_prefactor_of_exp(−ΔH/RT)_per_s": 2.8}}, "400 °C": {"log10_of_the_rate_per_s": {"ωB97M-V": 0.0, "PBE0-D3(BJ)": 0.8, "r²SCAN-D4": 0.9, "ωB97M(2)": -0.3, "CCSD(T)": -0.1}, "spread_across_methods_in_powers_of_ten": 1.2, "in_ωB97M-V": {"set_by": "the saddle", "ΔH_kJ_per_mol": 38, "log10_of_the_prefactor_of_exp(−ΔH/RT)_per_s": 2.9}}}, "species": [{"species": "InI3", "name": "indium triiodide", "formula": "I3In", "spin": "singlet", "starts_relaxed": {"by the learned potential": 16, "by DFT, until clearly higher": 3}, "in_PBE0-D3(BJ)": {"bonds_to_the_centre": [{"ligand": "I", "count": 3, "distances_Å": {"In–I": 2.639}, "bond_order": 1.05, "relaxed_force_constant_N_per_m": 155, "ligand's_intrinsic_charge_e": -0.16}], "angles_degrees": {"I–In–I": [120]}, "centre's_charge_e": {"intrinsic": 0.48, "Bader": 1.14}, "dipole_moment_D": 0.01, "highest_filled_level_eV": -7.87, "orbital_gap_eV": 4.87, "zero_point_energy_kJ_per_mol": 4.6, "entropy_at_298_K_J_per_mol_K": 384, "strongest_harmonic_infrared_bands_[cm⁻¹,km/mol]": [[230, 76]], "atoms_Å": "In 0.000 0.000 0.000; I -2.512 -0.809 -0.041; I 1.373 -0.071 2.253; I 1.137 0.887 -2.210"}}, {"species": "H2S", "name": "hydrogen sulfide", "formula": "H2S", "smiles": "S", "spin": "singlet"}, {"species": "InI2(SH)", "name": "diiodo(sulfanyl)indium", "formula": "HI2InS", "spin": "singlet", "starts_relaxed": {"by the learned potential": 24, "by DFT, until clearly higher": 3}, "in_PBE0-D3(BJ)": {"bonds_to_the_centre": [{"ligand": "I", "count": 2, "distances_Å": {"In–I": 2.639}, "bond_order": 1.05, "relaxed_force_constant_N_per_m": 156, "ligand's_intrinsic_charge_e": -0.17}, {"ligand": "SH", "count": 1, "distances_Å": {"In–S": 2.37}, "bond_order": 1.02, "relaxed_force_constant_N_per_m": 193, "ligand's_intrinsic_charge_e": -0.21}], "angles_degrees": {"I–In–I": [120], "I–In–S": [120]}, "centre's_charge_e": {"intrinsic": 0.57, "Bader": 1.19}, "dipole_moment_D": 0.73, "highest_filled_level_eV": -7.86, "orbital_gap_eV": 5.23, "zero_point_energy_kJ_per_mol": 27.4, "entropy_at_298_K_J_per_mol_K": 394, "strongest_harmonic_infrared_bands_[cm⁻¹,km/mol]": [[175, 5], [228, 40], [240, 9], [361, 37], [685, 6]], "atoms_Å": "In 0.000 0.000 0.000; I 0.410 -2.009 1.662; I -2.153 1.516 0.252; S 1.569 0.447 -1.719; H 0.851 1.486 -2.177"}}, {"species": "HI", "name": "hydrogen iodide", "formula": "HI", "smiles": "I", "spin": "singlet"}], "run_times": ["search over shapes, conformers and spins, with the learned potential OrbMol-v2, 4 runs (2 to 5 atoms): 10 to 24 s each on 4 vCPUs (AMD EPYC).", "PBE0-D3(BJ) relaxations and vibrations, in the DFT code, 4 runs (2 to 5 atoms): 8 to 793 s each on 4 vCPUs (AMD EPYC).", "single points in four functionals, with PBE0's charges and bond orders, in the DFT code, 4 runs (2 to 5 atoms): 8 to 177 s each on 4 vCPUs (AMD EPYC).", "PBE0 single points without and with spin–orbit coupling, in the DFT code, 5 runs (2 to 7 atoms): 3 to 19 s each on 4 vCPUs (AMD EPYC).", "CCSD(T) in a triple-zeta basis, and MP2 in a quadruple-zeta one, in the DFT code, 3 runs (4 to 7 atoms): 38 to 118 s each on 16 vCPUs (AMD EPYC).", "CCSD(T) in a triple-zeta basis, and MP2 in a quadruple-zeta one, in the DFT code, 2 runs (2 to 3 atoms): 3 to 7 s each on 4 vCPUs (AMD EPYC).", "search for the saddle point, with the learned potential OrbMol-v2 (7 atoms): 88 s on 4 vCPUs (AMD EPYC).", "PBE0-D3(BJ) saddle search and vibrations, in the DFT code (7 atoms): 792 s on 8 vCPUs (AMD EPYC).", "single points in four functionals, with PBE0's charges and bond orders, in the DFT code (7 atoms): 96 s on 8 vCPUs (AMD EPYC)."]}